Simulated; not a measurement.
{"formula": "PbSe2O5", "space_group": "P2_1/c", "property": "band gap", "method": {"name": "HSE06, without phonons or spin–orbit coupling, but for the values that name the coupling", "program": "dft", "known_error": "In our tests on 56 compounds of Tl, Pb or Bi, HSE06 without spin–orbit coupling missed the measured gap by 0.5 eV on average, and was usually too wide."}, "notes": ["HSE06's band edges were sought on its k-mesh, at points where the ground state's bands lie at or near their edges, and where its own levels pointed to a narrower gap. So a place that symmetry doesn't fix is usually taken from those bands, and is only rough.", "The change that spin–orbit coupling makes to the gap is from HSE06 made self-consistent with it.", "HSE06's band edges weren't searched for again with the coupling, so its gap with that may really be narrower.", "In our tests on 16 gaps under 4 eV, HSE06 with the coupling was 0.2 eV narrower than measured on average, and it can be 1 eV narrower in an ionic crystal.", "Coordinates of k are in the reciprocal axes of the conventional cell."], "caution": "The crystal's structure or ground state is in some doubt; see the notes after the results.", "values": {"band_gap_eV": 4.54, "gap_type": "indirect", "valence_top_at": "near k = (0.42, 0, −0.41)", "conduction_bottom_at": "near k = (0.45, 0, −0.89)", "least_direct_gap_eV": 4.59, "least_direct_gap_at": "near k = (0.45, 0, −0.78)", "band_gap_with_spin_orbit_eV": 4.39, "least_direct_gap_with_spin_orbit_eV": 4.44}, "structure": {"cell": {"a": 4.594, "b": 9.542, "c": 12.576, "beta": 110.76}, "sites": [["Pb", "4e", 0.0373, 0.0422, 0.3467], ["Se", "4e", 0.3602, 0.6459, 0.5819], ["Se", "4e", 0.4048, 0.248, 0.6121], ["O", "4e", 0.2135, 0.7243, 0.8498], ["O", "4e", 0.2552, 0.0899, 0.556], ["O", "4e", 0.32, 0.16, 0.9751], ["O", "4e", 0.3846, 0.6928, 0.1359], ["O", "4e", 0.4549, 0.0448, 0.8071]], "relaxed_in": "r²SCAN", "starting_structure": "a measured one from the Crystallography Open Database"}, "ground_state": {"method": "r²SCAN", "program": "dft", "energy_above_hull_meV_per_atom": 0, "band_gap_eV": 3.68, "band_gap_with_spin_orbit_eV": 3.56, "magnetic_order": "none"}, "notes_on_the_results": {"notes": ["At their nearest, the two edges' k-points lie 0.24 Å⁻¹ apart.", "The remaining notes are on the crystal's structure and ground state.", "The ground state's band edges weren't searched for again with spin–orbit coupling, so its gap with that may be too wide."]}, "run_times": {"this_property": ["HSE06 single point with band energies, 2 runs (32 atoms): 29 s (8 k-points, bands at 3 k-points) and 39 s (12 k-points, bands at 6 k-points) on 16 vCPUs (AMD EPYC).", "HSE06+SOC single point with band energies (32 atoms, 8 k-points, bands at 3 k-points): 2.0 min on 32 vCPUs (AMD EPYC).", "Together these used 83 vCPU-minutes."]}}